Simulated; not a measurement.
{"formula": "CaP2O6", "space_group": "Cc", "property": "point defect", "of": {"defect": "O vacancy", "site": ["O", "4a", 0.1565, 0.2236, 0.6451]}, "method": {"name": "HSE06 supercell at one k-point, with the atoms held where r²SCAN left them after a search in PBEsol, and corrected for its size", "program": "VASP 6.6.1, with our DFT code for the band gap and the permittivities, and pydefect 0.10.1 for the correction", "known_error": "Seven anion vacancies' levels were 0.5 eV from measured ones on average."}, "notes": ["Only the nearest neighbours are listed, so longer bonds may be left out.", "The remaining notes are on the crystal's structure and ground state.", "A real form can lie above another if it is made at high pressure or temperature. DFT can also misrank two forms, as r²SCAN puts rutile above anatase, and hcp Co above bcc.", "The gap in r²SCAN is typically 20 to 30% too narrow, by our tests."], "caution": "Some of these results are doubtful; see the notes after them.", "structure": {"cell": {"a": 13.694, "b": 20.015, "c": 6.757, "beta": 94.62}, "sites": [["Ca", "4a", 0, 0.0526, 0], ["Ca", "4a", -0.0005, 0.432, 0.508], ["Ca", "4a", 0.2429, 0.3096, 0.5157], ["Ca", "4a", 0.2569, 0.1919, 0.9923], ["P", "4a", 0.0733, 0.2939, 0.1738], ["P", "4a", 0.0854, 0.1681, 0.6642], ["P", "4a", 0.1696, 0.0703, 0.3736], ["P", "4a", 0.1854, 0.4452, 0.8353], ["P", "4a", 0.3173, 0.445, 0.1964], ["P", "4a", 0.3497, 0.0674, 0.6288], ["P", "4a", 0.4196, 0.1774, 0.3646], ["P", "4a", 0.4368, 0.3131, 0.8367], ["O", "4a", 0.0163, 0.2299, 0.2362], ["O", "4a", 0.0295, 0.3059, 0.951], ["O", "4a", 0.0558, 0.3516, 0.3047], ["O", "4a", 0.0768, 0.146, 0.873], ["O", "4a", 0.1029, 0.0159, 0.2922], ["O", "4a", 0.109, 0.4895, 0.9065], ["O", "4a", 0.1126, 0.1048, 0.5414], ["O", "4a", 0.1565, 0.2236, 0.6451], ["O", "4a", 0.1522, 0.3902, 0.6963], ["O", "4a", 0.1785, 0.2745, 0.1696], ["O", "4a", 0.2069, 0.1196, 0.2351], ["O", "4a", 0.2505, 0.4124, 0.0183], ["O", "4a", 0.2586, 0.0347, 0.502], ["O", "4a", 0.2658, 0.4856, 0.7288], ["O", "4a", 0.3183, 0.1124, 0.7867], ["O", "4a", 0.3172, 0.4007, 0.3732], ["O", "4a", 0.3396, 0.2787, 0.8297], ["O", "4a", 0.3515, 0.2301, 0.4209], ["O", "4a", 0.4037, 0.1073, 0.4674], ["O", "4a", 0.4174, 0.0121, 0.6981], ["O", "4a", 0.4175, 0.4629, 0.1406], ["O", "4a", 0.4217, 0.1623, 0.1483], ["O", "4a", 0.4393, 0.3802, 0.745], ["O", "4a", 0.4789, 0.3134, 0.0656]], "relaxed_in": "r²SCAN", "starting_structure": "a measured one from the Crystallography Open Database"}, "values": {"host_band_gap_eV": 7.69, "stable_charges": [2, 0], "further_charges_may_be_stable": true, "transition_levels": [{"charges": "+2/0", "above_valence_band_eV": 2.96, "below_conduction_band_eV": 4.73}]}, "ground_state": {"method": "r²SCAN", "program": "our DFT code", "energy_above_hull_meV_per_atom": 18, "magnetic_order": "none"}, "notes_on_the_results": {"notes": ["Charges from +2 to 0 were calculated, in a supercell of 144 atoms whose images lie 13.5 Å apart. There, at one mean-value k-point, away from Γ, VASP relaxed eight defect structures with PBEsol, and then, with r²SCAN, the best at each charge that the defect held. A relaxation stops, often at its first step in the second functional, once it is predicted to gain under 4 meV more in the first or 8 meV in the second, and that gain is counted. One that runs out of steps may have up to 50 meV left. The size correction (after Kumagai and Oba) uses a static permittivity of 5.8 to 13.6 by axis. Of three sites it is on the one that is lowest at a charge of +2, by 0.64 and 2.41 eV in PBEsol. Its other charges were started only there, and on another site its levels may differ. Of the 24 sites that O has, only three were calculated.", "VASP then ran HSE06 on three of the defect's structures and on the perfect cell, with the atoms held. Those are the states that were stable in r²SCAN or might become so, and the hybrid hasn't tested any other charge. The valence-band top is the perfect cell's highest level, moved by r²SCAN's step from its k-point to the true top, and the gap of 7.7 eV is HSE06's by our DFT code.", "As the Fermi level rises through the gap, the defect's charge goes from +2 to 0. (+2/0) lies 2.96 eV above the valence-band top and 4.73 eV below the conduction-band bottom. It takes more than one electron at once (negative U), and there the charge +1 lies 0.90 eV higher. No negative state was found to be stable in the gap.", "Counting from the valence-band top, the study from r²SCAN's energies, in the same gap, has (+2/0) at 2.88 eV.", "At a charge of +2, one P atom nearby moves 1.3 Å away from the site, and then has 4 O at 1.46 to 1.66 Å. At a charge of 0, its nearest P (at first 1.49 Å away) moves about 0.3 Å inwards.", "No run was made at a negative charge, since the search stops where PBEsol shows no level of the defect's own for more electrons, so such a state isn't ruled out.", "HSE06 often makes so wide a gap too narrow, by a few tenths of an eV or, in the widest, by over 2 eV, so levels may lie further from one edge or both than is given, and one just inside the true gap may be missed.", "The remaining notes are on the crystal's structure and ground state.", "The crystal lies 18 meV per atom above another structure of this formula, a measured one (COD 4000621) in space group Cc too but with its atoms arranged differently."]}, "run_times": {"this_property": ["Our DFT code, r²SCAN single point (72 atoms, 12 k-points): 14 s on 16 vCPUs (AMD EPYC).", "Our DFT code, HSE06 single point with band energies (72 atoms, 6 k-points, bands at 1 k-point): 6.5 min on 32 vCPUs (AMD EPYC).", "Our DFT code, r²SCAN single point with band energies (72 atoms, 24 k-points, bands at 4 k-points): 42 s on 16 vCPUs (AMD EPYC).", "Our DFT code, r²SCAN DFPT Γ-point phonons, permittivity and Born charges with their ground state (72 atoms, 12 k-points, further k-points of its own for the field's response): 9.6 min on 16 vCPUs (AMD EPYC).", "pydefect, finite-size charge corrections, 10 runs: 2 to 4 s each on 4 vCPUs, summing to 29 s.", "Its runs, timed or not, include those on the perfect crystal, and the semilocal search for the defect's structures."]}}